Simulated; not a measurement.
{"formula": "Ca2YS3", "space_group": "Immm", "property": "plasma frequency and Fermi velocity", "method": {"name": "r²SCAN", "program": "The DFT code and BoltzTraP2 26.3.1", "known_error": "In our tests on 28 metals, its plasma frequencies missed the measured ones by 13% in the median and were mostly too high, most of all in the magnets Fe and FeSn, at 1.7 and 2.6 times the measured."}, "notes": ["BoltzTraP2 interpolated the bands from 249 irreducible k-points. The sums over the Fermi surface are at 300 K, without spin–orbit coupling. The plasma frequency is Drude's, unscreened. All electrons are taken to have one mean free path λ, which isn't calculated. Correlations that make electrons heavier are left out."], "caution": "The crystal's structure or ground state is in some doubt; see the notes after the results.", "structure": {"cell": {"a": 3.959, "b": 5.614, "c": 11.961}, "sites": [["Ca", "4i", 0, 0, 0.332], ["Y", "2a", 0, 0, 0], ["S", "2d", 0.5, 0, 0.5], ["S", "4j", 0.5, 0, 0.163]], "relaxed_in": "r²SCAN", "starting_structure": "a calculated one from the Alexandria database"}, "values": {"plasma_frequency_eV": 3.9, "rms_fermi_velocity_1e5_m_per_s": 6.78, "resistivity_times_mean_free_path_1e-16_ohm_m2": 22.8, "lowest_plasma_frequency_eV": 3.66, "highest_plasma_frequency_eV": 4.09, "resistivity_times_mean_free_path_along_best_axis_1e-16_ohm_m2": 21.8, "resistivity_times_mean_free_path_along_worst_axis_1e-16_ohm_m2": 24.9}, "ground_state": {"method": "r²SCAN", "program": "dft", "energy_above_hull_meV_per_atom": 21, "magnetic_order": "none"}, "notes_on_the_results": {"notes": ["The plasma frequency is 4.09 eV along b, 3.93 along a and 3.66 along c, with a root mean square of 3.90. On their own k-mesh, these sums have 0.28 states per eV and atom at the Fermi level.", "The resistivity times λ is 21.8 × 10⁻¹⁶ Ω m² along a, 21.9 along b and 24.9 along c, with a harmonic mean of 22.8.", "The remaining notes are on the crystal's structure and ground state.", "Another structure of this formula, one from OQMD in space group P-3m1, lies 9 meV per atom below the crystal."]}, "run_times": {"this_property": ["r²SCAN single point with band energies (6 atoms, 320 k-points, bands at 98 k-points): 10 s on 4 vCPUs (AMD EPYC).", "r²SCAN single point with band energies, 2 runs (6 atoms, 320 k-points): 7 s (bands at 249 k-points) and 11 s (bands at 320 k-points) on 16 vCPUs.", "BoltzTraP2, band interpolation and Boltzmann transport, 2 runs (6 atoms, 3 bands): 5 s (98 irreducible k-points) and 5 s (249 irreducible k-points) on 4 vCPUs (AMD EPYC).", "Together these used 6.1 vCPU-minutes."]}}